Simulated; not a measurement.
{"formula": "CuIrAsO6", "space_group": "C2/c", "property": "Bader charges", "method": {"name": "r²SCAN+U (U = 3 eV on Cu), with Bader's analysis of the density", "program": "our DFT code", "known_error": "In our tests on over 100 crystals, our DFT code's and VASP's mean charges of an element differed by 0.01 e in the median, and by about 0.3 e at most, in perchlorates, where our DFT code's match a calculation with all the electrons."}, "notes": ["Sites are numbered by element in the order of the structure's list, and are given only where an element's atoms differ by 0.05 e or more.", "A Bader charge is not an oxidation state: in a salt it's usually smaller, and in an alloy it also counts how the atoms share the space.", "Our own script averages the atoms' charges, and gives any maximum of the density on a bond between two like atoms of a non-metal or metalloid to those atoms.", "The values leave out spin–orbit coupling.", "The remaining notes are on the crystal's structure and ground state.", "The magnetic orders were compared without spin–orbit coupling, which is strong on Ir, and can change which is lowest.", "r²SCAN+U can choose the wrong magnetic order, or give one to a crystal that really has none.", "Where Cu is beyond divalent, the gap and the moments can be false: r²SCAN with a U gave both to LaCuO₃, whose films are paramagnetic metals (Wang et al., arXiv:2504.07369, 2025).", "With a U, an order of the d orbitals can distort a crystal far more than it really does."], "caution": "The crystal's structure or ground state is in some doubt; see the notes after the results.", "values": {"mean_charges_e": {"Cu": 1.34, "Ir": 2.06, "As": 2.81, "O": -1.03}, "charges_of_unlike_sites_e": {"O1": -1.04, "O2": -0.98, "O3": -1.08}, "mean_basin_volumes_Å3": {"Cu": 9.6, "Ir": 11.4, "As": 6.0, "O": 11.2}}, "structure": {"cell": {"a": 4.849, "b": 8.859, "c": 8.796, "beta": 91.68}, "sites": [["Cu", "4a", 0, 0, 0], ["Ir", "4e", 0, 0.3139, 0.25], ["As", "4e", 0, 0.6387, 0.25], ["O", "8f", 0.15, 0.486, 0.3668], ["O", "8f", 0.1732, 0.2088, 0.8613], ["O", "8f", 0.1922, 0.1493, 0.3672]], "relaxed_in": "r²SCAN+U (U = 3 eV on Cu)", "starting_structure": "a calculated one from the Alexandria database"}, "ground_state": {"method": "r²SCAN+U", "program": "our DFT code", "energy_above_hull_meV_per_atom": 73, "magnetic_order": "antiferromagnetic"}, "notes_on_the_results": {"notes": ["The remaining notes are on the crystal's structure and ground state.", "The crystal's relaxation began in space group P-31c with 18 atoms in the primitive cell, and didn't keep that symmetry.", "The ground state's band edges weren't searched for again with spin–orbit coupling, so its gap with that may be too wide.", "The crystal has moments on Ir, which has no U, and in our tests on such compounds the gap in r²SCAN+U was typically a third of HSE06's."]}, "run_times": {"this_property": ["Our DFT code, r²SCAN+U single point with Bader charges (36 atoms, 108 k-points, spin-polarised): 77 s on 16 vCPUs (AMD EPYC)."]}}